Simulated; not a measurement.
{"formula": "Hf2Ni", "space_group": "C2/m", "property": "optical response and colour of a metal", "method": {"name": "r²SCAN", "program": "dft", "known_error": "In our tests on 21 metals, its reflectance near 633 nm missed the measured one by 4 percentage points in the median, but by 19 to 28 in copper, TiN and AuAl₂, and in an earlier test by 38 in VN."}, "notes": ["The spectrum is that of independent particles, without local fields or spin–orbit coupling. The free electrons' damping isn't calculated, but taken as 0.1 eV. The transitions between bands are smeared by 0.1 eV, and their lifetimes, which would smooth peaks and dips, are left out.", "A reflectance is a flat surface's at normal incidence, and the colour is that of its mirror reflection in daylight. They and ε are means over polarisations. The film is free-standing and has that mean ε, and the sunlight is AM1.5G. The sphere is far smaller than the wavelength, and a value for a range is a mean over photon energy.", "The lowest plasmon is taken as the first energy at which ε₁ rises through zero with an ε₂ under 2, or under 5 if that zero is sharp. The strongest peak of energy loss can lie far higher. Over 8 eV ε₁ often grazes zero, so the plasmon can be many eV wide, and another zero could have counted. Its energy hasn't been tested against measurement."], "caution": "The crystal's structure or ground state is in some doubt; see the notes after the results.", "values": {"unscreened_plasma_energy_of_free_electrons_eV": 2.93, "least_unscreened_plasma_energy_over_polarisations_eV": 2.48, "polarisation_of_plasmon_and_onset": "in the direction in which the crystal conducts best", "lowest_plasmon_eV": 15.76, "interband_onset_eV": null, "reflectance_percent": {"450 nm": 53, "550 nm": 55, "633 nm": 58, "650 nm": 58}, "permittivity_at_633_nm": {"ε1": -2.1, "ε2": 23}, "interband_ε2": {"0.5 eV": 54, "0.75 eV": 46, "1 eV": 39, "1.25 eV": 34, "1.5 eV": 31, "2 eV": 22, "3 eV": 14, "5 eV": 8.1}, "plasmonic_quality_−ε1/ε2_at_633_nm": 0.09, "colour_CIELAB": {"L*": 79, "a*": 1, "b*": 2, "C*": 3}, "sunlight_absorbed_by_an_opaque_piece_percent": 42, "daylight_through_a_10_nm_film_percent": 22, "width_of_hyperbolic_range_eV": 0.0, "absorption_of_a_small_sphere_in_water_um2_per_um3": {"400 to 700 nm": 15, "700 to 1350 nm": 4.2}, "mean_interband_ε2_from_800_to_2500_nm": 40}, "structure": {"cell": {"a": 10.654, "b": 3.207, "c": 7.705, "beta": 124.18}, "sites": [["Hf", "4i", 0.0814, 0, 0.3603], ["Hf", "4i", 0.3408, 0, 0.9326], ["Ni", "4i", 0.3658, 0, 0.3365]], "relaxed_in": "r²SCAN", "starting_structure": "a calculated one from the Alexandria database"}, "ground_state": {"method": "r²SCAN", "program": "dft", "energy_above_hull_meV_per_atom": 28, "magnetic_order": "none"}, "notes_on_the_results": {"notes": ["The free electrons' plasma energy is 2.93 eV (3.3 along b, 2.9 at 27° from a and 2.5 at 61° from c). The plasmon is given for light polarised in the direction in which the crystal conducts best. That polarisation's ε₁ first rises through zero at 0.63 eV, but with an ε₂ of 53 that is too damped to count as a plasmon. The lowest zero that is sharp, or has little loss, is the plasmon at 15.76 eV.", "For light polarised in the direction in which the crystal conducts best, the ε₂ of the transitions between bands is already over 1 at 0.3 eV, the lowest energy that is looked at, so no onset is given. A clear window, in which it stays under 1 just above the plasmon, is looked for only where the plasmon lies under 5 eV.", "At 633 nm, depending on the polarisation, the reflectance runs from 55 to 60%, a contrast of 5 points.", "The absorption of a small sphere of it in water has no strong, clear peak between 0.5 and 5 eV, but rises to 60 μm² per μm³ by 5 eV. The sphere's plasmon needs ε₁ near −3.5 and a small ε₂.", "From 1.97 eV to 2.99 eV, ε₁ is negative for one polarisation and positive for another, and that is the widest of several such stretches. But to count as hyperbolic it has to be larger in size than ε₂ in both, and no such range is 0.05 eV wide. Within that stretch it comes nearest at 2.24 eV, where ε is −3.5 + 19i nearly perpendicular to the ab plane and 1.2 + 19i at 3° from a.", "The remaining notes are on the crystal's structure and ground state.", "Another structure of this formula, a measured one (COD 1524523) in space group I4/mcm, lies 15 meV per atom below the crystal."]}, "run_times": {"this_property": ["r²SCAN single point with independent-particle optics (6 atoms, 540 k-points, 135 bands, k·p interpolation between the k-points): 2.9 min on 4 vCPUs (Intel Xeon)."]}}